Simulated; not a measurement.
{"formula": "C13H21ClO4", "space_group": "P-1", "property": "band gap", "method": {"name": "HSE06, without phonons or spin–orbit coupling, but for the values that name the coupling", "program": "dft", "known_error": "In our tests on crystals of molecules or rare-gas atoms, HSE06's gap was 2 to 4.6 eV narrower than our G₀W₀'s and 3.8 narrower than one measured band gap, though 0.3 above one edge of absorption."}, "notes": ["Coordinates of k are in the reciprocal axes of the conventional cell."], "values": {"band_gap_eV": 5.52, "gap_type": "direct", "valence_top_at": "zone-boundary point k = (0.5, 0.5, −0.5)", "conduction_bottom_at": "zone-boundary point k = (0.5, 0.5, −0.5)", "least_direct_gap_eV": 5.52, "band_gap_with_spin_orbit_eV": 5.52}, "structure": {"cell": {"a": 8.529, "b": 8.445, "c": 9.786, "alpha": 101.96, "beta": 102.9, "gamma": 97.78}, "sites": [["C", "2i", 0.0112, 0.4968, 0.3079], ["C", "2i", 0.0577, 0.3812, 0.1911], ["C", "2i", 0.1189, 0.987, 0.7116], ["C", "2i", 0.1883, 0.335, 0.6846], ["C", "2i", 0.2837, 0.0708, 0.7007], ["C", "2i", 0.3184, 0.3015, 0.9304], ["C", "2i", 0.3188, 0.2617, 0.771], ["C", "2i", 0.375, 0.7391, 0.1834], ["C", "2i", 0.3918, 0.8092, 0.7322], ["C", "2i", 0.4134, 0.9242, 0.2438], ["C", "2i", 0.419, 0.7266, 0.5908], ["C", "2i", 0.4259, -0.0031, 0.7784], ["C", "2i", 0.4845, 0.3399, 0.7519], ["H", "2i", 0.0218, 0.0505, 0.6704], ["H", "2i", 0.0492, 0.7104, 0.8759], ["H", "2i", 0.0482, 0.5683, 0.6266], ["H", "2i", 0.088, 0.8603, 0.6458], ["H", "2i", 0.1156, 0.5878, 0.3803], ["H", "2i", 0.1086, 0.4474, 0.1214], ["H", "2i", 0.1193, 0.9843, 0.8226], ["H", "2i", 0.1493, 0.317, 0.2403], ["H", "2i", 0.2027, 0.2472, 0.9466], ["H", "2i", 0.2314, 0.1231, 0.5131], ["H", "2i", 0.2627, 0.6886, 0.2081], ["H", "2i", 0.3353, 0.4347, 0.9698], ["H", "2i", 0.3506, 0.7127, 0.0656], ["H", "2i", 0.367, 0.7855, 0.5066], ["H", "2i", 0.3676, 0.5952, 0.563], ["H", "2i", 0.417, 0.2595, 0.9962], ["H", "2i", 0.4131, 0.9576, 0.3574], ["H", "2i", 0.4307, 0.0269, 0.8935], ["H", "2i", 0.449, 0.2563, 0.399], ["H", "2i", 0.4738, 0.3269, 0.637], ["H", "2i", 0.4901, 0.5281, 0.1973], ["O", "2i", 0.1034, 0.415, 0.7635], ["O", "2i", 0.1651, 0.3216, 0.5542], ["O", "2i", 0.2867, 0.0421, 0.5521], ["O", "2i", 0.3445, 0.7298, 0.8108], ["Cl", "2i", 0.2465, 0.0109, 0.153]], "relaxed_in": "r²SCAN+rVV10", "starting_structure": "a measured one from the Crystallography Open Database"}, "ground_state": {"method": "r²SCAN+rVV10", "program": "dft", "energy_above_hull_meV_per_atom": 139, "band_gap_eV": 4.17, "magnetic_order": "none"}, "notes_on_the_results": {"notes": ["Spin–orbit coupling doesn't change the gap in r²SCAN on this structure, and so is taken not to change HSE06's.", "The remaining notes are on the crystal's structure and ground state.", "Its volume ends 7% smaller than in the measured structure from which it began. The calculation leaves out thermal and zero-point expansion."]}, "run_times": {"this_property": ["HSE06 single point with band energies (78 atoms, 12 k-points, bands at 7 k-points): 33 s on 32 vCPUs (Intel Xeon).", "r²SCAN single point, 2 runs (78 atoms): 12 s (18 k-points) and 49 s (75 k-points) on 16 vCPUs (Intel Xeon).", "r²SCAN single point with band energies, 2 runs (78 atoms, 18 k-points): 32 s (bands at 52 k-points) and 74 s (bands at 97 k-points) on 16 vCPUs (Intel Xeon).", "r²SCAN+SOC single point with band energies (78 atoms, 18 k-points, with a search for the band edges over many further k-points): 33 s on 16 vCPUs (AMD EPYC).", "Together these used 71 vCPU-minutes.", "Of these, the runs added for a study of the band edges with spin–orbit coupling (methods run: r²SCAN, r²SCAN+SOC) used 53 vCPU-minutes.", "A calculation may also rest on runs that weren't added for it."]}}